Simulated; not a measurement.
{"formula": "MgTe", "space_group": "Cmcm", "property": "effective masses", "method": {"name": "r²SCAN+rVV10 without spin–orbit coupling or phonons, as the bare bands' conductivity masses, averaged over each edge's carriers at 300 K", "program": "The DFT code and BoltzTraP2 26.3.1", "known_error": "In our tests against HSE06 with spin–orbit coupling, r²SCAN's mean masses were 8% off for the electrons of 12 semiconductors and 13% off for the holes of nine, which were mostly too light."}, "notes": ["The layers lie in the ac plane.", "A carrier's mass is the harmonic mean over directions.", "The distance to the next band is the least at one k-point, among the states within 0.1 eV of the edge.", "Spin–orbit coupling on its heavy atoms can change the masses markedly.", "Coordinates of k are in the reciprocal axes of the conventional cell.", "The remaining notes are on the crystal's structure and ground state.", "The gap in r²SCAN+rVV10 is typically 20 to 30% too narrow, by our tests.", "With spin–orbit coupling a gap in r²SCAN+rVV10 is usually too narrow, so it needn't be nearer the real one than the gap without."], "caution": "The crystal's structure or ground state is in some doubt; see the notes after the results.", "structure": {"cell": {"a": 4.657, "b": 13.435, "c": 4.7}, "sites": [["Mg", "4c", 0, 0.2489, 0.25], ["Te", "4c", 0, 0.8677, 0.25]], "relaxed_in": "r²SCAN+rVV10", "starting_structure": "a calculated one from the Open Quantum Materials Database"}, "values": {"electron_mass_mₑ": 0.46, "electron_masses_by_direction_mₑ": {"along c": 0.2, "along b": 1.3, "along a": 1.6}, "electron_mass_within_layers_mₑ": 0.35, "electron_density_of_states_mass_mₑ": 0.75, "effective_density_of_conduction_states_at_300_K_per_cm3": 1.6e+19, "conduction_bottom_at": "Γ", "distance_to_the_next_conduction_band_eV": 0.1, "hole_mass_mₑ": 0.85, "hole_masses_by_direction_mₑ": {"along b": 0.49, "along a": 1.3, "along c": 1.4}, "hole_mass_within_layers_mₑ": 1.3, "hole_density_of_states_mass_mₑ": 1.5, "effective_density_of_valence_states_at_300_K_per_cm3": 4.6e+19, "valence_top_at": "near k = (0.22, 0, 0)", "distance_to_the_next_valence_band_eV": 0.31}, "ground_state": {"method": "r²SCAN+rVV10", "program": "dft", "energy_above_hull_meV_per_atom": 133, "magnetic_order": "none"}, "notes_on_the_results": {"notes": ["The remaining notes are on the crystal's structure and ground state.", "The crystal lies 133 meV per atom above another structure of this formula, a measured one (COD 1538744) in space group P6_3mc."]}, "run_times": {"this_property": ["r²SCAN+rVV10 single point with band energies, 4 runs (4 atoms, 75 k-points): from 4 s (bands at 1 k-point) to 14 s (bands at 252 k-points) on 4 vCPUs, summing to 33 s.", "r²SCAN+rVV10 single point with band energies, 3 runs (4 atoms, 75 k-points): from 3 s (bands at 320 k-points) to 9 s (bands at 280 k-points) on 16 vCPUs, summing to 18 s.", "BoltzTraP2, band interpolation and Boltzmann transport (4 atoms, 5 bands, 820 irreducible k-points): 43 s on 4 vCPUs (AMD EPYC).", "Together these used 9.9 vCPU-minutes."]}}